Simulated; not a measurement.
{"material": "amorphous SiO₂/largely crystalline HfO₂ with an oxide layer of 50% Ca and 50% Po", "family": "dipole layers between amorphous silica and largely crystalline hafnia", "design": {"dopant": "Ca", "codopant": "Po", "share": 50}, "added_cations_1e14_per_cm2": {"Ca": 3.63, "Po": 3.63}, "method": "Learned potentials made this structure. NEP89 quenched the two films, and PET-MAD relaxed them, and then, with every mass set to 25 u, melted the middle of the stack at 5000 K, held it at 3200 K for 4.5 ps, cooled it to 1400 K in 9 ps and then to 100 K, and relaxed it. r²SCAN at 500 eV (PAW, Γ point, dipole correction) then relaxed it for up to 12 steps, towards 0.12 eV/Å. Atoms tagged 0 stayed where the potentials put them, and those tagged 2 moved as one body. The undoped stacks' and crystalline oxides' values were calculated beforehand in the DFT code, with the same PAW files. A threshold shift is the vacuum step of a blank, which is the same stack with a layer of HfO₂, less this stack's.", "check_against_measurements": "This method missed its check: for six elements, differences between mean shifts were 0.32 V off, where 0.25 was allowed and predicting no change gives 0.44. That supports a large change's direction, and not its size. The other quantities are unchecked. No measured shift was compared for Ca. No measured shift was compared for Po.", "limits": "There is no silicon channel, gate metal or fixed charge, and the layer was put at the interface by hand. The potentials have no explicit long-range electrostatics. PET-MAD's energies favour large dipoles more than r²SCAN's do, so it probably exaggerates differences between layers. The slab's free faces can set its gap. The melt's height is fixed by an assumed volume for each oxide, which the added thickness mostly repeats.", "note": "This is one small glass. Its step scatters from glass to glass by 0.6 to 1.2 V, depending on the layer, so only the mean of many is a prediction. A state's shares are as the DFT code divides it among the atoms, and another division would give other shares.", "zero_of_the_shifts": "The blank only adds HfO₂ to HfO₂, which should shift nothing, yet its vacuum step lies 0.26 ± 0.05 V from that of the stack with no layer, for an unknown cause. So the zero of these shifts is unsure by about that much, and those from the blank were mostly more negative than the measured ones.", "threshold_shift_of_all_cells_V": {"mean": -0.968, "standard_error": 0.074, "cells": 127, "mean_from_the_stack_with_no_layer": -0.707}, "r2SCAN": {"vacuum_step_hafnia_less_silica_eV": -0.614, "slab_gap_eV": 2.795, "highest_filled_state_shares": {"Si": 0.0, "O": 0.96, "Hf": 0.04, "Ca": 0.0, "Po": 0.0}, "lowest_empty_state_shares": {"Si": 0.01, "O": 0.44, "Hf": 0.04, "Ca": 0.1, "Po": 0.41}, "threshold_shift_V": -0.804, "largest_force_left_eV_per_angstrom": 0.095, "dopants": {"Ca": {"effective_coordination_number": 5.03, "oxygen_bond_angstrom": 2.304, "share_of_its_oxygens_on_Si": 0.33, "share_of_its_oxygens_on_Hf": 0.78}, "Po": {"effective_coordination_number": 3.33, "oxygen_bond_angstrom": 2.035, "share_of_its_oxygens_on_Si": 0.38, "share_of_its_oxygens_on_Hf": 0.46}}, "Si_O_Si_bridges": 38, "oxygens_on_one_Si": 20, "O_O_bonds": 0}, "structure_from_the_learned_potentials": {"cell_angstrom": [10.5, 10.5, 29.0], "elements": "Si O O Si Si Si Si O O Si Si O Si O O O O O O Si O O Si O O O O Si O Si O Si O O O O O O Si O O O Si O Si O Si Si O Si O Si Si O O Si O O O O O O O Si O Si O O O O O O O O O Hf Hf Hf O O O Hf O Hf O Hf O Hf Hf Hf O O O Hf O O Hf Hf O O Hf Hf O O O Hf O O Hf O O Hf O O O O O Hf Hf O O Hf O O Hf O O Hf Hf O O O O O O O O O O O Hf O O O Ca Po O Ca O O O O O Ca O Po Po O O O Po Ca O O", "tags": "00011000001101010111011001100101111101110100111110001101111001001010101012121222221222212211211211212121112211121121212211221222211121121121112211111111111111111111", "positions_angstrom": [[0.76, 0.581, 5.767], [4.452, 4.374, 7.933], [8.65, 3.185, 6.656], [4.164, 5.412, 11.04], [9.805, 5.489, 10.041], [4.683, 7.5, 6.466], [5.706, 1.906, 5.859], [0.191, 9.733, 6.474], [2.17, 0.05, 5.114], [8.631, 1.666, 6.067], [6.993, 6.56, 10.497], [8.588, 8.482, 15.283], [9.533, 9.768, 7.616], [8.932, 4.624, 18.384], [4.379, 6.017, 5.854], [3.331, 6.301, 9.975], [1.183, 1.844, 6.692], [3.574, 5.678, 12.518], [0.426, 5.065, 11.026], [6.835, 3.319, 13.985], [5.341, 3.475, 5.595], [5.76, 10.182, 9.171], [9.664, 3.346, 13.523], [3.704, 10.429, 7.369], [3.813, 7.754, 7.822], [8.404, 5.894, 10.895], [2.465, 5.515, 19.783], [9.352, 4.511, 7.26], [2.787, 3.875, 5.956], [0.27, 8.444, 18.605], [4.206, 8.718, 5.476], [6.275, 4.929, 19.164], [10.217, 9.713, 9.08], [8.187, 4.064, 13.44], [10.153, 6.959, 9.315], [6.073, 10.368, 14.368], [7.197, 1.58, 5.316], [6.024, 10.334, 11.744], [3.597, 3.373, 9.006], [7.436, 4.799, 20.317], [8.646, 0.603, 7.309], [3.883, 3.924, 10.499], [1.56, 3.396, 6.903], [2.054, 3.38, 8.449], [3.346, 7.784, 9.371], [4.285, 8.608, 10.43], [0.288, 8.35, 9.83], [2.599, 0.68, 13.214], [10.431, 8.683, 11.377], [7.62, 7.162, 7.615], [9.89, 1.242, 5.074], [4.726, 0.668, 8.399], [5.735, 9.312, 10.552], [9.254, 2.129, 17.854], [8.622, 8.436, 7.612], [5.674, 0.709, 13.06], [6.89, 6.581, 8.908], [3.939, 1.777, 9.272], [5.751, 5.753, 11.11], [9.582, 4.357, 8.856], [0.354, 4.46, 6.624], [1.866, 8.391, 9.504], [4.675, 0.869, 5.14], [4.265, 4.461, 6.308], [6.588, 2.046, 13.007], [3.661, 10.243, 5.744], [6.878, 8.17, 10.843], [8.454, 5.859, 7.031], [4.118, 1.113, 12.912], [5.608, 1.663, 7.476], [5.489, 4.179, 14.117], [6.298, 7.531, 6.728], [1.544, 3.026, 19.144], [6.464, 1.61, 23.924], [0.449, 4.292, 13.772], [5.026, 1.609, 22.398], [5.001, 3.526, 16.443], [10.281, 5.105, 22.394], [6.138, 10.358, 22.111], [8.909, 5.103, 23.862], [3.612, 6.865, 21.919], [10.276, 1.609, 22.395], [7.028, 2.901, 15.569], [5.023, 8.61, 22.404], [3.61, 10.362, 21.916], [7.611, 10.358, 23.496], [8.87, 3.349, 21.911], [2.435, 7.368, 20.205], [7.614, 6.857, 23.496], [7.614, 3.354, 23.494], [1.799, 0.454, 11.771], [0.135, 4.462, 16.399], [3.653, 8.614, 23.876], [4.269, 5.788, 14.445], [5.849, 7.048, 14.356], [8.864, 6.859, 21.912], [5.72, 0.003, 16.344], [7.691, 10.34, 18.966], [1.212, 8.61, 23.923], [10.097, 5.278, 20.392], [2.361, 6.859, 23.501], [8.672, 3.058, 19.816], [6.147, 3.357, 22.103], [4.66, 1.571, 16.224], [8.087, 8.541, 19.676], [3.351, 3.563, 19.786], [0.898, 3.357, 22.103], [6.47, 5.105, 23.924], [0.736, 1.326, 18.546], [5.086, 5.697, 16.405], [3.803, 3.562, 17.926], [2.363, 3.357, 23.497], [5.678, 10.214, 18.523], [0.523, 8.365, 20.225], [0.89, 6.859, 22.11], [4.112, 8.499, 20.213], [0.888, 10.36, 22.11], [8.556, 6.52, 19.729], [2.359, 10.36, 23.5], [8.905, 8.609, 23.867], [6.454, 3.808, 17.98], [1.403, 3.174, 15.374], [3.654, 1.61, 23.872], [3.619, 3.356, 21.915], [8.677, 3.688, 16.663], [6.139, 6.86, 22.113], [1.217, 5.106, 23.923], [10.275, 8.61, 22.396], [5.03, 5.106, 22.4], [1.784, 7.89, 18.156], [6.725, 6.394, 18.573], [4.423, 8.905, 16.357], [8.86, 10.36, 21.909], [4.956, 4.906, 20.108], [4.475, 1.794, 20.275], [6.465, 8.608, 23.926], [10.13, 1.674, 20.281], [2.61, 7.017, 14.974], [1.212, 1.612, 23.925], [7.417, 1.563, 19.876], [4.052, 10.456, 19.689], [2.362, 0.17, 18.827], [3.658, 5.108, 23.868], [8.904, 1.604, 23.869], [0.714, 5.031, 18.492], [10.286, 0.534, 11.562], [3.17, 4.176, 15.342], [9.513, 0.402, 15.842], [9.611, 10.29, 13.387], [9.846, 7.168, 18.126], [1.796, 1.796, 13.98], [1.105, 1.597, 16.596], [9.805, 2.4, 12.217], [10.046, 6.576, 15.828], [9.627, 2.523, 14.951], [2.514, 8.838, 15.826], [6.632, 7.052, 16.295], [7.62, 0.022, 16.959], [10.383, 7.291, 13.753], [2.64, 9.72, 13.96], [8.784, 8.332, 13.282], [1.321, 6.046, 12.651], [8.019, 5.622, 15.929], [10.229, 9.873, 18.058]]}, "structure_after_r2SCAN": {"cell_angstrom": [10.5, 10.5, 29.0], "elements": "Si O O Si Si Si Si O O Si Si O Si O O O O O O Si O O Si O O O O Si O Si O Si O O O O O O Si O O O Si O Si O Si Si O Si O Si Si O O Si O O O O O O O Si O Si O O O O O O O O O Hf Hf Hf O O O Hf O Hf O Hf O Hf Hf Hf O O O Hf O O Hf Hf O O Hf Hf O O O Hf O O Hf O O Hf O O O O O Hf Hf O O Hf O O Hf O O Hf Hf O O O O O O O O O O O Hf O O O Ca Po O Ca O O O O O Ca O Po Po O O O Po Ca O O", "tags": "00011000001101010111011001100101111101110100111110001101111001001010101012121222221222212211211211212121112211121121212211221222211121121121112211111111111111111111", "positions_angstrom": [[0.76, 0.581, 5.767], [4.452, 4.374, 7.933], [8.65, 3.185, 6.656], [4.139, 5.418, 11.085], [9.783, 5.481, 10.061], [4.683, 7.5, 6.466], [5.706, 1.906, 5.859], [0.191, 9.733, 6.474], [2.17, 0.05, 5.114], [8.631, 1.666, 6.067], [6.976, 6.583, 10.505], [8.586, 8.376, 15.508], [9.533, 9.768, 7.616], [8.929, 4.5, 18.641], [4.379, 6.017, 5.854], [3.299, 6.312, 10.023], [1.183, 1.844, 6.692], [3.568, 5.636, 12.586], [0.383, 5.064, 11.078], [6.865, 3.205, 14.17], [5.341, 3.475, 5.595], [5.744, 10.233, 9.257], [9.697, 3.176, 13.743], [3.704, 10.429, 7.369], [3.813, 7.754, 7.822], [8.375, 5.89, 10.9], [2.429, 5.495, 20.049], [9.352, 4.511, 7.26], [2.787, 3.875, 5.956], [0.238, 8.393, 18.846], [4.206, 8.718, 5.476], [6.229, 4.914, 19.423], [10.182, 9.689, 9.101], [8.236, 3.912, 13.617], [10.142, 6.931, 9.312], [6.046, 10.162, 14.576], [7.197, 1.58, 5.316], [5.917, 10.26, 11.902], [3.597, 3.381, 9.01], [7.397, 4.811, 20.568], [8.646, 0.603, 7.309], [3.876, 3.936, 10.505], [1.56, 3.396, 6.903], [2.054, 3.38, 8.449], [3.328, 7.779, 9.372], [4.259, 8.611, 10.428], [0.282, 8.319, 9.835], [2.638, 0.549, 13.529], [10.468, 8.592, 11.4], [7.62, 7.162, 7.615], [9.89, 1.242, 5.074], [4.726, 0.668, 8.399], [5.694, 9.328, 10.624], [9.166, 1.985, 18.099], [8.622, 8.436, 7.612], [5.673, 0.565, 13.296], [6.891, 6.602, 8.916], [3.927, 1.785, 9.256], [5.72, 5.791, 11.117], [9.582, 4.357, 8.856], [0.354, 4.46, 6.624], [1.849, 8.392, 9.448], [4.675, 0.869, 5.14], [4.265, 4.461, 6.308], [6.664, 1.85, 13.294], [3.661, 10.243, 5.744], [6.862, 8.191, 10.863], [8.454, 5.859, 7.031], [4.135, 1.062, 13.231], [5.608, 1.663, 7.476], [5.54, 4.096, 14.101], [6.298, 7.531, 6.728], [1.501, 2.996, 19.45], [6.399, 1.622, 24.202], [0.488, 4.132, 13.968], [4.96, 1.621, 22.676], [4.958, 3.42, 16.735], [10.216, 5.116, 22.672], [6.073, 10.37, 22.39], [8.843, 5.115, 24.14], [3.547, 6.876, 22.197], [10.211, 1.62, 22.674], [7.004, 2.909, 15.787], [4.958, 8.622, 22.682], [3.545, 10.374, 22.194], [7.546, 10.369, 23.774], [8.805, 3.361, 22.189], [2.382, 7.338, 20.494], [7.549, 6.869, 23.775], [7.549, 3.366, 23.772], [1.851, 0.254, 12.099], [0.147, 4.387, 16.635], [3.587, 8.626, 24.154], [4.332, 5.632, 14.526], [5.886, 6.917, 14.537], [8.799, 6.871, 22.19], [5.69, -0.139, 16.571], [7.654, 10.347, 19.184], [1.147, 8.621, 24.202], [10.055, 5.346, 20.653], [2.296, 6.871, 23.779], [8.578, 3.011, 20.102], [6.082, 3.369, 22.381], [4.69, 1.457, 16.447], [8.046, 8.557, 19.92], [3.312, 3.532, 20.073], [0.832, 3.368, 22.381], [6.404, 5.117, 24.202], [0.7, 1.297, 18.841], [5.091, 5.546, 16.542], [3.74, 3.456, 18.184], [2.298, 3.368, 23.776], [5.638, 10.191, 18.761], [0.47, 8.346, 20.465], [0.825, 6.87, 22.388], [4.038, 8.496, 20.477], [0.823, 10.372, 22.388], [8.509, 6.538, 20.012], [2.294, 10.372, 23.778], [8.839, 8.621, 24.145], [6.397, 3.773, 18.263], [1.433, 3.085, 15.618], [3.589, 1.621, 24.151], [3.554, 3.367, 22.193], [8.697, 3.59, 16.906], [6.074, 6.872, 22.391], [1.152, 5.118, 24.202], [10.21, 8.621, 22.674], [4.965, 5.118, 22.678], [1.74, 7.826, 18.381], [6.685, 6.362, 18.785], [4.423, 8.731, 16.644], [8.795, 10.371, 22.188], [4.907, 4.896, 20.358], [4.424, 1.787, 20.548], [6.399, 8.62, 24.205], [10.058, 1.663, 20.544], [2.658, 6.852, 15.149], [1.146, 1.624, 24.203], [7.312, 1.543, 20.133], [4.016, 10.446, 19.97], [2.318, 0.129, 19.126], [3.592, 5.12, 24.147], [8.839, 1.616, 24.147], [0.67, 4.988, 18.778], [10.382, 0.34, 11.78], [3.237, 4.028, 15.509], [9.527, 0.308, 16.13], [9.662, 10.082, 13.572], [9.785, 7.132, 18.371], [1.768, 1.62, 14.295], [1.095, 1.588, 16.904], [9.881, 2.19, 12.48], [10.055, 6.505, 16.072], [9.63, 2.411, 15.203], [2.548, 8.618, 16.057], [6.611, 6.897, 16.502], [7.585, -0.089, 17.161], [10.341, 7.161, 13.925], [2.754, 9.604, 14.287], [8.744, 8.212, 13.54], [1.27, 5.896, 12.79], [8.048, 5.527, 16.163], [10.224, 9.824, 18.276]]}, "run_times": ["melt and quench of 2 cells with the learned potential PET-MAD, 64 runs (164 atoms): 1,978 to 8,835 s each on 4 vCPUs (AMD EPYC, Intel Xeon).", "r²SCAN relaxation, 127 runs (164 atoms): 495 to 2,556 s each on 16 vCPUs (AMD EPYC, Intel Xeon).", "HSE06 single point, 4 runs (164 atoms): 1,406 to 2,789 s each on 16 vCPUs (Intel Xeon)."]}